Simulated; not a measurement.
{"step": "Al(CH3)* → Al* + CH3*", "face": "Mo(321)", "about": "Part of a network of reactions for the thermal atomic layer deposition of Mo on itself. The slab was cut from the crystal at rev-vdW-DF2's lattice (a = 3.149 Å), and is 8.2 Å thick, with its lowest 45% of atoms held. It has narrow (110) terraces, between close-packed steps. In rev-vdW-DF2's tests of this slab with Cl, CO and an adatom, a finer k-mesh than the energies' moved an energy of adsorption by up to 0.02 eV (0.9%), a wider cell (where the site was the same) by 0.010 eV (0.5%), and more held layers by 0.007 eV (0.4%), where the percentages are of those energies' mean size.", "method": "Plane-wave PAW DFT in our DFT code. rev-vdW-DF2 made the structures and vibrations, from starts that learned potentials proposed, and r²SCAN+rVV10, optB88-vdW and RPBE are single points on those structures. optB88-vdW is close kin to rev-vdW-DF2, so their agreement shows little, and RPBE has no dispersion, so it binds large fragments too weakly. A star marks what is adsorbed. Each fragment is alone in its cell on a clean face, where a film that grows is crowded and rough. Energies are electronic, with no zero-point energy unless they say so. The slab is Mo66, with its lowest 30 atoms held, in a cell of 1.11 nm² by 25 Å, with a dipole correction. Its k-mesh is 2×2 shifted for structures and 3×3 for energies, which are extrapolated from a Gaussian smearing of 0.2 eV. Each energy had a search for lower electronic states. rev-vdW-DF2's also tested for a magnet, and the other methods have spin only where it found one. Wavenumbers are with the slab held still, so by the reduced mass the stretch of a bond to one of its atoms is too low, by up to about half where that atom is much the lighter. Reactants and products are each at their lowest found, and apart, from runs that aren't among those timed here. Atoms count as bonded within 1.22 times the sum of their covalent radii plus 0.1 Å, and hollows of different stacking aren't told apart.", "search": "The learned potential PET-MAD began 18 scans and 40 guesses with the bonds half made, and refined the lowest, which it also tried at 24 other places. Another learned potential climbed from 32 copies of the lowest tops. DFT tried 2 of the lowest paths, and a lower one may exist. Moves between sites and conformers are taken to be faster than the step. One calculator jumped between all these structures, which is the likely cause of any warning on its trajectory's energy.", "known_errors": ["Against 15 barriers of small molecules on Ru, Rh, Ir and NiAl, derived from measurements (three are those of functionals that match molecular beams, one of them RPBE), the mean absolute error was 0.41 eV (46% of the mean size) in rev-vdW-DF2, 0.50 (55%) in r²SCAN+rVV10, 0.35 (39%) in optB88-vdW and 0.16 (18%) in RPBE. On average rev-vdW-DF2 put the 7 from the gas 0.56 eV (77%) too low, the 5 splittings on the surface 0.29 eV (31%) too low and the 3 recombinations 0.28 eV (22%) too high. In rev-vdW-DF2, 29 differences between them of over 0.2 eV (0.87 on average) were 58% off, and 86% had the right sign. So rev-vdW-DF2 missed our pass mark (0.2 eV and 25%, with differences under 50% off and 85% right in sign). RPBE met it. Trends between faces are barely tested. No measured case had a halogen, a precursor or a large ligand, or was on Mo or a silicide.", "In all 26 whole reactions that were checked against tabulated enthalpies (of metal halides, carbonyls and RuO₄), all four methods put the way from the gaseous precursor to the film too far uphill, by a mean 1.6 to 1.9 eV a molecule (47% to 57% of the mean size). Their spread doesn't show this error, and how it's shared among the steps is unknown.", "A random 162 steps were searched again on PET-MAD alone, about three times as hard and from another seed. In rev-vdW-DF2 its top was over 0.1 eV lower (about 14% of a typical barrier) in 24, and that much higher in 11. Only 10 of the lower ones were converged saddles that lead to the products, and those were at most 0.5 eV lower.", "As a test of the program alone, VASP made r²SCAN+rVV10 single points on the same structures for 1099 steps of smaller fragments without spin. Its barriers differed from our DFT code's by a mean 0.004 eV (0.6% of their mean size), and by at most 0.03."], "outcome": "The top is a saddle that was converged on DFT's forces, with a negative curvature along its mode. DFT relaxations from its two sides gave the structures before and after it. Those could stop at 0.05 eV/Å, so either may be a shelf and no true minimum.", "top_above_the_reactants_eV": {"rev-vdW-DF2": 0.11, "r²SCAN+rVV10": 0.14, "optB88-vdW": 0.16, "RPBE": 0.2, "range": "0.09 eV, 59% of their mean size (0.05 eV without RPBE)"}, "reaction_energy_eV": {"rev-vdW-DF2": -0.48, "r²SCAN+rVV10": -0.5, "optB88-vdW": -0.46, "RPBE": -0.43, "range": "0.07 eV, 15% of their mean size (0.04 eV without RPBE)", "signs": "agree"}, "rates": {"about": "By transition-state theory, at kT/h over the highest in free energy of the top and the two sides, with no tunnelling, diffusion or count of equivalent paths. Where two fragments meet, a constant is per site, and is to be multiplied by both coverages. The adsorbate's atoms vibrate harmonically on a rigid slab, with imaginary modes and those under 50 cm⁻¹ raised to that, which understates the entropy of what is loosely bound.", "°C": [200, 300, 400], "forward": {"rev-vdW-DF2_zero_point_change_to_the_top_eV": -0.04, "rev-vdW-DF2_prefactor_over_the_top_at_300_°C_per_s": "2.7e+12", "log10_rate_constant_per_s": {"rev-vdW-DF2": [11.6, 11.8, 11.9], "r²SCAN+rVV10": [11.3, 11.5, 11.7], "optB88-vdW": [11.1, 11.4, 11.6], "RPBE": [10.7, 11.0, 11.2], "range": [0.9, 0.8, 0.7], "range_without_RPBE": [0.5, 0.4, 0.3]}}, "backward": {"rev-vdW-DF2_zero_point_change_to_the_top_eV": -0.01, "rev-vdW-DF2_prefactor_over_the_top_at_300_°C_per_s": "2.9e+12", "log10_rate_constant_per_s": {"rev-vdW-DF2": [6.3, 7.4, 8.2], "r²SCAN+rVV10": [5.8, 7.0, 7.8], "optB88-vdW": [6.0, 7.2, 8.0], "RPBE": [5.9, 7.1, 7.9], "range": [0.5, 0.4, 0.4], "range_without_RPBE": [0.5, 0.4, 0.4]}}}, "in_rev-vdW-DF2": {"apart": {"Al(CH3)*": "Al to 6 Mo; C to 1 Mo", "Al*": "Al to 6 Mo", "CH3*": "C to 2 Mo"}, "along_the_path": {"before": {"eV_against_the_top_on_the_structures_mesh": -0.02, "parting_Al1–C2_Å": 2.27, "bonded": "Al to 6 Mo; C to 2 Mo"}, "top": {"eV_against_the_top_on_the_structures_mesh": 0.0, "parting_Al1–C2_Å": 2.61, "bonded": "Al to 6 Mo; C to 2 Mo"}, "after": {"eV_against_the_top_on_the_structures_mesh": -0.38, "parting_Al1–C2_Å": 3.82, "bonded": "Al to 6 Mo; C to 3 Mo"}}, "at_the_top": {"bonds_to_the_slab_Å": {"Al1–Mo(s)": [2.58, 2.61, 2.75, 2.88, 3.02, 3.1], "C2–Mo(s)": [2.37, 2.39]}, "own_bonds_Å": {"C2–H3": 1.13, "C2–H4": 1.11, "C2–H5": 1.11}, "bader_charge_e": 0.12, "bader_charges_e": {"Al1": 0.67, "C2": -0.57, "H3": -0.01, "H4": 0.03, "H5": -0.01}, "work_function_eV": {"clean": 4.45, "with_it": 4.14}, "d_band_centre_of_the_bonded_atoms_when_clean_eV": -0.2, "largest_move_of_a_slab_atom_Å": 0.13, "wavenumbers_cm-1": "78i 145 164 220 269 277 350 464 584 1199 1301 1362 2690 2851 2900", "structure_Å": "Al1 0.00 0.00 0.78; C2 -1.86 -1.34 2.02; H3 -2.95 -1.10 2.22; H4 -1.73 -2.38 2.39; H5 -1.31 -0.70 2.74; Mo(s) -1.08 0.25 -1.55; Mo(s) 0.98 -1.64 -1.38; Mo(s) 1.97 0.81 -0.73; Mo(s) -0.09 2.64 -0.68; Mo(s) -2.98 -0.51 0.08; Mo(s) -1.07 -2.43 0.07"}}, "run_times": ["a search for a fragment's poses with the learned potential PET-MAD (71 atoms): 124 s on 16 vCPUs (AMD EPYC).", "a search for a step's saddles with the learned potential PET-MAD (71 atoms): 654 s on 16 vCPUs (Intel Xeon).", "rev-vdW-DF2 search for a saddle and its ends in our DFT code, with the learned potential PET-MAD choosing the steps (71 atoms): 487 s on 16 vCPUs (AMD EPYC).", "rev-vdW-DF2 relaxation of a slab in our DFT code (66 atoms): 29 s on 16 vCPUs (AMD EPYC).", "rev-vdW-DF2 single point on a slab in our DFT code, with a search for lower electronic states, 3 runs (66 to 71 atoms): 16 to 363 s each on 16 vCPUs (AMD EPYC).", "r²SCAN+rVV10 single point on a slab in our DFT code, with a search for lower electronic states, 2 runs (66 to 71 atoms): 117 to 140 s each on 16 vCPUs (AMD EPYC).", "optB88-vdW single point on a slab in our DFT code, with a search for lower electronic states, 2 runs (66 to 71 atoms): 36 to 79 s each on 16 vCPUs (AMD EPYC).", "RPBE single point on a slab in our DFT code, with a search for lower electronic states, 2 runs (66 to 71 atoms): 34 to 197 s each on 16 vCPUs (AMD EPYC, Intel Xeon).", "searches for saddles and their ends with a learned potential, and not DFT (71 atoms): 32 s on one shared H100.", "rev-vdW-DF2 force constants of an adsorbate by finite differences in our DFT code (71 atoms): 775 s on 16 vCPUs (Intel Xeon)."]}